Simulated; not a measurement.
{"defect": "interstitial Zn", "place": "0.7 Å into the amorphous Al₂O₃ from interface 1, amorphous InGaZn₄O₇ under amorphous Al₂O₃", "stack": "amorphous Al₂O₃ on amorphous InGaZn₄O₇", "series": ["interstitial Zn in a stack of amorphous Al₂O₃ on amorphous InGaZn₄O₇, by its depth at interface 1, amorphous InGaZn₄O₇ under amorphous Al₂O₃"], "model": "The clean cell has 273 atoms and is 11.0 × 11.0 Å in the plane. It repeats 14 Å of amorphous InGaZn₄O₇ and 11 Å of amorphous Al₂O₃, with no vacuum. The periodic stack has 14 Å of amorphous InGaZn₄O₇ and 11 Å of amorphous Al₂O₃, with two abrupt interfaces and no hydrogen. Both glasses were melted and quenched together, with walls to keep their cations from mixing, on the learned potential NEP89, and then annealed on the learned potential PET-MAD, while a restraint kept the layers from polarising along the normal. This one was chosen from 10 that r²SCAN relaxed, by their energies, gaps, built-in fields and odd coordinations. r²SCAN aged it by keeping whichever of 490 local disturbances lowered it, and relaxed its atoms and its period at a fixed area. The disorder of so small a cell leaves a built-in field of about 0.6 V/nm in the amorphous Al₂O₃, in r²SCAN. It is one model of many possible local structures.", "method": "Plane-wave PAW DFT in our DFT code, with waves that fade out about a cutoff of 510 eV and end at 561, the one k-point (¼, ¼, ¼) and 0.01 eV of Gaussian smearing. The meta-GGA r²SCAN and the screened hybrid HSE06 each relaxed all the atoms, at a fixed lattice. The learned potential PET-MAD, which knows no charge, relaxed 82 starts near this site and proposed 28 forms. Rough neutral single points, and then the relaxed states' orbitals, suggested which charges could be stable with the Fermi level between about -0.1 and 4.1 eV on HSE06's scale below. No charge past ±4 was tried, nor past ±2 in a cell that differs from the clean one only by an O atom or an added H. r²SCAN relaxed the likeliest forms, and some that were built by rule, with the charge +2, +1 or 0. In each charge that it held, it also relaxed any new form among the lowest two that another learned potential found from those forms and 32 or more distortions. That search had two rounds, whose starts and forms are counted together, repeats included. The second had more and other distortions, and handed up to twice as many forms to r²SCAN. HSE06 relaxed the lowest of them and further starts, with the charge +2 or +1. Each charge's lowest state was then solved again, in every functional, with a free spin and a search for lower electronic states. A charge counts only if it stays at the defect. Its periodic images are removed by this study's own solution of Komsa and Pasquarello's model, with a Gaussian charge and a fitted dipole between layers of calculated permittivity, lined up at the far atoms. As a check, HSE06 relaxed each state again in a cell of twice the area, without that search. A layer's band edges are calculated apart, in the same functional on a k-mesh, and lined up by the potential at its inner atoms. They are the bulk material's, and lack a thin layer's confinement, though a monolayer's are those of the lone sheet. A crystal's have r²SCAN's shift from spin–orbit coupling, which nothing else has, and a glass's lie in the tails of its bands. No energy has vibrations or temperature.", "known_errors": "Against 10 measured levels of dangling bonds at Si and SiC under SiO₂, HSE06 was 0.58 eV off on average (28% of the gap). That failed our check, as it did no better between like cases than predicting no change. On Si its +1/0 levels were on average 0.31 eV too low (28%), and its 0/−1 levels 0.13 eV too high (12%). On SiC those of a C adatom over a second-layer C, which may not be the measured centre, were 2.01 eV too high (62%). Against 46 measured levels of main-group defects in bulk crystals, placed in the middle of such stacks' channels, HSE06 gave a value for 43, and was 0.13 eV off on average (7% of the gap). That missed our marks, but beat predicting no change between like cases. Against 24 measured levels of transition metals placed likewise, HSE06 was 0.18 eV off on average (13% of the gap). That passed our check. Against 9 measured levels in insulators, which are less surely assigned, HSE06 gave a value for 7, and was 0.54 eV off on average (8% of the insulator's calculated gap), mostly too low. That missed our marks, but beat predicting no change between like cases. Against 36 measured valence offsets at insulators, HSE06 was 0.73 eV off on average (36% of their size), mostly too low. That missed our marks, but beat predicting no change between like cases. HSE06's isotropic hyperfine couplings were a median of 22% from 9 measured ones. That missed our marks, but beat predicting no change between like cases. A 4×4 k-mesh moved r²SCAN's formation energies of seven defects by up to 0.03 eV (about 1%) in a stack on Si that is 12 Å wide, and a Si vacancy's by 0.18 eV (about 5%) in one of 11 Å. The search for forms had one round unless the method says two, and it can miss a lower one, above all in a glass. After one round, a harder search put some charge over 0.1 eV lower in r²SCAN in 18 of 70 random defects, by 0.55 eV on average (19% of those formation energies) and up to 1.3. After two, a third round did so in 8 of 50 others, by 0.47 eV on average (23% of those formation energies) and up to 1.0. A state with fewer than two unpaired electrons had our DFT code's light search for lower electronic states, and its standard one lowered none of 180 such states. In 139 defects, VASP's r²SCAN levels on the same structures differed by 0.02 eV on average (0.8% of the first layer's HSE06 gap).", "notes": ["In HSE06 these atoms have left their sites in the clean stack, by up to 1.9 Å: in charge +2, Ga4. The energies and levels of such a charge include that rearrangement.", "A cell of twice the area moves HSE06's energy of charge +2 by +0.17 eV, so the values aren't converged to better than that.", "None of the other charges that were tried gave HSE06 a deep level in that range. This cell can't show a shallow level.", "The defect may have further levels in its own layer's wider gap, since a charge whose orbital lies in the bands of amorphous InGaZn₄O₇ can't be kept on it here.", "In HSE06 the valence band of amorphous Al₂O₃ reaches into the gap of amorphous InGaZn₄O₇, to 0.11 eV, so a level or a Fermi level under that lies in that band."], "conventions": "Edges, levels and orbitals count from each functional's own valence edge of amorphous InGaZn₄O₇, where that layer comes nearest to the defect. A formation energy has the Fermi level there, and exchanges atoms with hcp Zn. A solid element has its r²SCAN structure, a dense k-mesh, and no spin unless it's Cr, Mn, Fe, Co or Ni. A hybrid's energy for a metal is a doubtful zero, as the program often warned there of an unstable state, and its search lowered Co and Ni by 0.1 to 0.3 eV an atom. Atoms keep their numbers in the clean stack. The near atoms' places count from the defect's centre, with z across the layers. Each is at its periodic image nearest that, so a bond may cross the cell's edge. An IAO charge is an atom's charge in our DFT code's intrinsic atomic orbitals.", "band_edges_eV": {"HSE06": {"amorphous InGaZn₄O₇": {"valence": 0.0, "conduction": 2.47}, "amorphous Al₂O₃": {"valence": 0.11, "conduction": 5.55}}, "HISS": {"amorphous InGaZn₄O₇": {"valence": 0.0, "conduction": 3.4}, "amorphous Al₂O₃": {"valence": 0.02, "conduction": 6.53}}, "TASK": {"amorphous InGaZn₄O₇": {"valence": 0.0, "conduction": 2.25}, "amorphous Al₂O₃": {"valence": -0.03, "conduction": 6.09}}, "r²SCAN": {"amorphous InGaZn₄O₇": {"valence": 0.0, "conduction": 1.32}, "amorphous Al₂O₃": {"valence": 0.06, "conduction": 4.44}}}, "lowest held charges as the Fermi level rises through the gap of amorphous InGaZn₄O₇": {"HSE06": ["+2"], "HISS": ["+2"], "TASK": ["+2"], "r²SCAN": ["+2"]}, "charge_states": [{"charge": "+2", "formation_energy_eV": {"HSE06": -5.23, "HISS": -6.55, "r²SCAN": -3.51}, "in_HSE06": {"net_spin_moment_mu_B": 0, "atoms": [{"atom": "Zn274", "bonds_angstrom": {"O115": 1.912, "O215": 2.006, "O104": 2.049, "O77": 2.068}, "bond_angles_degrees": [82.2, 99.8, 102.4, 105.4, 114.3, 138.3], "iao_charge": 1.53}, {"atom": "Ga3", "bonds_angstrom": {"O259": 1.822, "O102": 1.85, "O88": 1.896, "O140": 1.918}, "bond_angles_degrees": [85.9, 92.9, 106.6, 112.3, 116.1, 134.0], "iao_charge": 0.98, "iao_charge_in_the_clean_stack": 0.97}, {"atom": "O77", "bonds_angstrom": {"Ga4": 1.836, "Ga9": 1.888, "Zn274": 2.068}, "bond_angles_degrees": [104.6, 104.6, 117.3], "iao_charge": -0.86, "iao_charge_in_the_clean_stack": -0.79}, {"atom": "Ga4", "bonds_angstrom": {"O114": 1.833, "O77": 1.836, "O248": 1.852, "O81": 1.874}, "bond_angles_degrees": [98.7, 106.8, 107.2, 107.7, 114.4, 119.7], "iao_charge": 1.1, "iao_charge_in_the_clean_stack": 1.13}, {"atom": "O115", "bonds_angstrom": {"Al188": 1.692, "Al181": 1.781, "Zn274": 1.912}, "bond_angles_degrees": [107.0, 110.3, 140.5], "iao_charge": -1.04, "iao_charge_in_the_clean_stack": -0.84}, {"atom": "O215", "bonds_angstrom": {"Al168": 1.848, "Zn52": 1.945, "Zn34": 2.001, "Zn274": 2.006}, "bond_angles_degrees": [95.5, 98.8, 108.1, 108.9, 122.6, 123.7], "iao_charge": -1.2, "iao_charge_in_the_clean_stack": -1.01}, {"atom": "Zn24", "bonds_angstrom": {"O203": 1.898, "O247": 2.007, "O255": 2.059, "O237": 2.149, "O273": 2.171}, "iao_charge": 1.55, "iao_charge_in_the_clean_stack": 1.56}, {"atom": "O104", "bonds_angstrom": {"Al186": 1.762, "Zn38": 1.902, "Zn274": 2.049}, "bond_angles_degrees": [94.5, 109.9, 113.6], "iao_charge": -1.1, "iao_charge_in_the_clean_stack": -1.06}], "new_bonds_angstrom": {"Ga4–O81": 1.87, "Ga4–O114": 1.83, "Zn62–O219": 2.12, "O77–Zn274": 2.07, "O104–Zn274": 2.05, "O115–Zn274": 1.91, "O215–Zn274": 2.01}, "broken_bonds_angstrom": {"Ga3–O77": 2.53, "Ga4–O115": 3.16, "Ga4–O215": 3.73, "Zn24–O104": 2.93, "Zn62–O114": 2.91, "Zn64–O219": 3.12}, "largest_move_of_a_host_atom_angstrom": {"within 5 Å": 1.87, "beyond": 0.93}, "included_correction_for_periodic_images_eV": 0.02, "near_atoms_angstrom": {"Zn274": [0.0, 0.0, 0.0], "O115": [-0.09, -1.44, 1.25], "O215": [-1.76, 0.88, -0.38], "O104": [1.99, 0.43, -0.19], "O77": [0.35, -1.06, -1.74], "O252": [-0.5, 0.9, 2.13], "Zn38": [1.7, 2.14, -0.98], "Al168": [-2.12, 1.54, 1.31], "Al181": [0.02, -0.73, 2.88], "Ga4": [-0.79, -2.5, -1.64], "Al186": [2.75, 0.5, 1.4], "Ga9": [2.2, -1.43, -1.71], "Zn52": [-1.56, 1.99, -1.96], "O230": [1.91, -0.37, 2.59], "O118": [-0.01, 3.02, -1.2], "Al188": [0.13, -3.12, 1.33], "Zn34": [-3.47, -0.16, -0.54], "O102": [1.51, 1.46, -2.88], "O248": [-2.52, -1.85, -1.84], "O114": [-0.79, -3.56, -0.15], "O259": [-1.43, 0.53, -3.37], "O247": [3.21, -1.99, -0.34], "Ga3": [0.33, 0.38, -3.82], "O237": [3.71, -0.61, -2.55], "O273": [4.47, -0.04, 1.43], "Zn24": [4.68, -0.66, -0.63], "O81": [-0.74, -3.63, -3.13], "O140": [0.52, -1.28, -4.76], "O203": [-4.72, -1.65, -0.39], "O255": [-5.2, 1.06, -0.54], "O88": [0.73, 1.21, -5.47]}}, "change of HSE06's formation energy in a cell of twice the area, eV": 0.17}], "charges_tried_and_not_held": {"HSE06": {"+1": "an electron lay in the stack's own empty states, wholly or in part"}, "r²SCAN": {"+1": "an electron lay in the stack's own empty states, wholly or in part", "0": "an electron lay in the stack's own empty states, wholly or in part"}}, "agreement_of_the_functionals": {"formation_energies_of_one_sign": "1 of 1"}, "run_times": ["r²SCAN relaxation in our DFT code, 9 runs (273 to 274 atoms): 41 to 517 s each on 16 vCPUs (AMD EPYC, Intel Xeon, Intel Xeon 6975P-C).", "search of the defect's forms with the learned potential PET-MAD, 2 runs (274 atoms): 791 to 836 s each on 16 vCPUs (AMD EPYC).", "r²SCAN single point with a search for lower states in our DFT code, 2 runs (273 to 274 atoms): 156 to 203 s each on 16 vCPUs (AMD EPYC, Intel Xeon).", "r²SCAN rough single points on the proposed forms in our DFT code, 4 runs (274 atoms): 54 to 421 s each on 16 vCPUs (AMD EPYC, Intel Xeon, Intel Xeon 6975P-C).", "relaxations with a learned potential, and not DFT, 2 runs (274 atoms): 6 to 9 s each on one shared H100.", "HSE06 relaxation in our DFT code (273 atoms): 400 s on 16 vCPUs (AMD EPYC).", "HSE06 single point with a search for lower states in our DFT code (273 atoms): 607 s on 32 vCPUs (AMD EPYC).", "HSE06 relaxation in our DFT code, 3 runs (274 to 547 atoms): 16 to 51 s each on one H100.", "HSE06 single point with a search for lower states in our DFT code (274 atoms): 40 s on one H100.", "HISS single point with a search for lower states in our DFT code (274 atoms): 55 s on one H100.", "HISS single point with a search for lower states in our DFT code (273 atoms): 625 s on 32 vCPUs (AMD EPYC).", "TASK single point with a search for lower states in our DFT code (274 atoms): 13 s on one H100.", "TASK single point with a search for lower states in our DFT code (273 atoms): 135 s on 16 vCPUs (AMD EPYC).", "r²SCAN relaxation in our DFT code (273 atoms): 13 s on one H100.", "HSE06 relaxation in our DFT code (546 atoms): 30 s on one H200."]}